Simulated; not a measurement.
{"formula": "BaHfAu2Ga2", "space_group": "P-6m2", "property": "relaxed structure and formation energy", "method": {"name": "r²SCAN", "program": "our DFT code", "known_error": "On alloys and other crystals with few anions or none in our tests, it missed measured formation enthalpies by 0.05 eV per atom and volumes by 1.5% on average. Its competing phases and elements may have used any of our builds. Put on one zero, their energies agreed within 0.13 meV per atom in nine of ten, but about one magnetic run in fifty ended in another state."}, "notes": ["A learned potential took the relaxation's first steps, and DFT finished it. No distortion of lower symmetry was looked for, except any that an order of spins or orbitals brings, so the crystal may be unstable against one.", "The values with spin–orbit coupling rest on a further run, with no atom moved. All the others leave it out. In our tests on six compounds, our DFT code and VASP differed by 0.01 eV per atom on average in the coupling's effect on the formation energy.", "The hull is built from a list of measured and predicted phases of these elements, in the same method. Most of those were relaxed by a learned potential and then loosely by DFT, which in a few left the potential's cell as it was.", "In our tests the cohesive energies of 22 transition metals missed by 0.4 eV per atom on average, and a compound carries its elements' errors in proportion.", "The states at the Fermi level are averaged over about 0.1 eV.", "The formation energy is relative to bcc Ba, hcp Hf, fcc Au and α-Ga.", "Our list of phases has no other structure of this formula, so none was compared."], "values": {"formation_energy_eV_per_atom": -0.672, "energy_above_hull_meV_per_atom": 0, "cohesive_energy_eV_per_atom": 4.16, "band_gap_eV": 0.0, "states_at_fermi_level_per_eV_per_atom": 0.53, "unenhanced_sommerfeld_coefficient_mJ_per_K2_per_mol_of_atoms": 1.26, "density_g_per_cm3": 10.3, "volume_Å3_per_atom": 22.83, "magnetic_order": "none", "formation_energy_with_spin_orbit_eV_per_atom": -0.697, "band_gap_with_spin_orbit_eV": 0.0, "states_at_fermi_level_with_spin_orbit_per_eV_per_atom": 0.51, "dimensions_of_bonding": 3, "is_polar": false, "nearest_neighbours_Å": {"Au–Ga": 2.59, "Hf–Ga": 2.93, "Ba–Au": 3.56}, "neighbours": {"Ba": "6 Au at 3.56 Å, 6 Ga at 3.64 Å and 2 Hf at 3.95 Å", "Hf": "6 Ga at 2.93 Å, 6 Au at 2.99 Å and 2 Ba at 3.95 Å", "Au": "3 Ga at 2.59 Å, 3 Hf at 2.99 Å, 1 Au at 3.00 Å and 3 Ba at 3.56 Å", "Ga": "3 Au at 2.59 Å, 1 Ga at 2.78 Å, 3 Hf at 2.93 Å and 3 Ba at 3.64 Å"}, "lowest_mixture_of_other_formulas": [{"formula": "Hf2Ga3", "space_group": "Fdd2", "share_of_atoms": 0.417, "formation_energy_eV_per_atom": -0.561, "structure_is_from": "the Materials Project"}, {"formula": "BaAu2", "space_group": "P6/mmm", "share_of_atoms": 0.375, "formation_energy_eV_per_atom": -0.816, "structure_is_from": "the Materials Project"}, {"formula": "BaAu2Ga2", "space_group": "P4/nmm", "share_of_atoms": 0.208, "formation_energy_eV_per_atom": -0.625, "structure_is_by_analogy": true}], "energy_above_that_mixture_meV_per_atom": -2}, "structure": {"cell": {"a": 4.476, "c": 7.895}, "sites": [["Ba", "1a", 0, 0, 0], ["Hf", "1b", 0, 0, 0.5], ["Au", "2h", "1/3", "2/3", 0.3103], ["Ga", "2i", "2/3", "1/3", 0.3239]], "relaxed_in": "r²SCAN", "before_relaxation": {"source": "a calculated one, made by putting other elements into a structure from the Materials Project or the Crystallography Open Database and relaxing it with the learned potential PET-OMat", "space_group": "P-6m2", "cell": {"a": 4.524, "c": 7.903}, "sites": [["Ba", "1a", 0, 0, 0], ["Hf", "1b", 0, 0, 0.5], ["Au", "2h", "1/3", "2/3", 0.3102], ["Ga", "2i", "2/3", "1/3", 0.3245]]}}, "notes_on_the_results": {"notes": ["No lower state came from starting with parallel or opposed spins."]}, "run_times": {"relaxation_and_ground_state": ["The learned potential PET-MAD, first guess at the structure, which DFT may not use (6 atoms): 10 s on 4 vCPUs (AMD EPYC).", "Our DFT code, r²SCAN single point, 9 runs: from 8 s (6 atoms, 320 k-points, light settings) to 33 s (12 atoms, 192 k-points, spin-polarised, light settings) on 4 vCPUs (AMD EPYC), summing to 2.2 min.", "Our DFT code, r²SCAN single point, 2 runs (12 atoms, spin-polarised, light settings): 18 s (160 k-points) and 28 s (256 k-points) on 16 vCPUs (AMD EPYC).", "Our DFT code, r²SCAN relaxation (6 atoms, 405 k-points, 5 steps): 20 s on 4 vCPUs (AMD EPYC).", "Our DFT code, r²SCAN single point with band energies (6 atoms, 405 k-points, bands at 155 k-points): 32 s on 4 vCPUs (AMD EPYC).", "Our DFT code, r²SCAN single point with density of states (6 atoms, 196 k-points, 1,568-point k-mesh for the density of states): 22 s on 4 vCPUs (AMD EPYC).", "Our DFT code, r²SCAN+SOC single point with density of states (6 atoms, 196 k-points, 1,568-point k-mesh for the density of states): 28 s on 16 vCPUs (AMD EPYC).", "Together these used 34 vCPU-minutes."]}}